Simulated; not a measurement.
{"formula": "Ca2MnPtO6", "space_group": "C2/m", "property": "electric field gradients and quadrupole couplings", "method": {"name": "r²SCAN+U (U = 1.7 eV on Mn)", "program": "dft", "known_error": "In our tests on 74 crystals, none a known magnet or with a U, 83 quadrupole couplings lay typically 10% from the measured ones, but small ones can be far off, and in four salts with nearly degenerate d orbitals Fe's Mössbauer splittings were mostly 1.6 to 3 times too large."}, "notes": ["The gradients are for atoms at rest. Vzz is the tensor's principal value of largest size. A coupling is the size of eQVzz/h, for the isotope's tabulated quadrupole moment Q (Stone, IAEA, INDC(NDS)-0833, 2021). A site's number counts its element's sites in the structure's order.", "Spin–orbit coupling is left out, which can move the gradients at and beside Pt. In our tests it moved some heavy elements' by next to nothing, and Bi's in Bi₂Se₃ by over half.", "The gradients are those of the magnetic state, whose order, uneven filling of the orbitals or slight distortion can give a site a gradient or an asymmetry that the structure's symmetry forbids. Where it makes a site's atoms differ, the largest is given. An NQR line leaves out the hyperfine field of that order, which would split it.", "The remaining notes are on the crystal's structure and ground state.", "In our tests on oxides, the gap in r²SCAN with a U missed measured ones by 0.5 eV on average, and was about as often too wide as too narrow.", "r²SCAN+U can choose the wrong magnetic order, or give one to a crystal that really has none."], "caution": "Some of these results are doubtful; see the notes after them.", "values": {"sites": {"Ca": {"Vzz_1e21_V_per_m2": -2.95, "asymmetry": 0.47, "isotope": "43Ca", "quadrupole_coupling_size_MHz": 2.91, "highest_NQR_line_MHz": 0.61}, "Mn": {"Vzz_1e21_V_per_m2": 1.11, "asymmetry": 0.29, "Vzz_axis": "towards a neighbouring O", "isotope": "55Mn", "quadrupole_coupling_size_MHz": 8.86, "highest_NQR_line_MHz": 2.61}, "Pt": {"Vzz_1e21_V_per_m2": null}, "O1": {"Vzz_1e21_V_per_m2": 14.1, "asymmetry": 0.24, "isotope": "17O", "quadrupole_coupling_size_MHz": 8.73, "highest_NQR_line_MHz": 2.59}, "O2": {"Vzz_1e21_V_per_m2": 14.4, "asymmetry": 0.26, "isotope": "17O", "quadrupole_coupling_size_MHz": 8.89, "highest_NQR_line_MHz": 2.63}}}, "structure": {"cell": {"a": 9.286, "b": 5.345, "c": 5.46, "beta": 125.33}, "sites": [["Ca", "4i", 0.2506, 0, 0.7642], ["Mn", "2a", 0, 0, 0], ["Pt", "2d", 0, 0.5, 0.5], ["O", "4i", 0.2419, 0, 0.3399], ["O", "8j", 0.0576, 0.2462, 0.8159]], "relaxed_in": "r²SCAN+U (U = 1.7 eV on Mn)", "starting_structure": "a calculated one from the Alexandria database"}, "ground_state": {"method": "r²SCAN+U", "program": "dft", "energy_above_hull_meV_per_atom": 69, "magnetic_order": "antiferromagnetic", "kind_of_order_is_decided_in_this_method": false}, "notes_on_the_results": {"notes": ["In 10²¹ V/m², Vzz comes out as +4.71 (asymmetry 0.92) at Pt. That isn't given as a value, since it's what is left of large parts that cancel, on which our codes have disagreed.", "By Löwdin's projections, Mn's d orbitals hold 4.98 electrons, and dxy + dx²−y² − (dxz + dyz)/2 − dz² is +0.04, with z along the axis of Vzz. These counts move charge from anions to cations, so they compare only between sites with like neighbours, and to about 0.03 electron. A positive imbalance makes Vzz more positive, but uneven p orbitals, which aren't counted, often outweigh it.", "Where the asymmetry is near 1, Vzz's sign and axis say little.", "The remaining notes are on the crystal's structure and ground state.", "The magnetic order is undecided, since the lowest states are too close to rank with confidence.", "The gap depends on the order: in r²SCAN+U and on the same k-points, another state, with a net moment of 3.0 μB per formula unit, has a gap that is 0.17 eV narrower."]}, "run_times": {"this_property": ["r²SCAN+U single point with electric field gradients (20 atoms, 192 k-points, spin-polarised): 30 s on 16 vCPUs (AMD EPYC).", "r²SCAN+U single point (20 atoms, 192 k-points, spin-polarised): 49 s on 16 vCPUs (AMD EPYC).", "Together these used 21 vCPU-minutes."]}}